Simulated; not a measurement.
{"formula": "TlPO3", "space_group": "P-42_1c", "property": "refractive index and optical absorption", "method": {"name": "r²SCAN by independent particles, moved to HSE06's gap, without excitons, local fields, phonons or spin–orbit coupling", "program": "dft", "known_error": "In our tests on 54 crystals with direct gaps over 1.2 eV, it missed the refractive index measured below the gap by 3% on average, while Abbe numbers were about a quarter too high, and absorption near the edge was often only half the measured."}, "notes": ["If p, d or f levels of Tl form a band edge, spin–orbit coupling mixes them, which can brighten a weak or forbidden transition, though not one that parity forbids, and can shrink the spread between polarisations.", "The onsets share the error of HSE06's gap. In our tests on 56 compounds of Tl, Pb or Bi, HSE06 without spin–orbit coupling missed the measured gap by 0.5 eV on average, and was usually too wide.", "Coordinates of k are in the reciprocal axes of the conventional cell.", "The remaining notes are on the crystal's structure and ground state.", "The gap in r²SCAN is typically 20 to 30% too narrow, by our tests.", "With spin–orbit coupling a gap in r²SCAN is usually too narrow, so it needn't be nearer the real one than the gap without."], "caution": "Some of these results are doubtful; see the notes after them.", "structure": {"cell": {"a": 7.613, "c": 11.148}, "sites": [["Tl", "4c", 0, 0, 0.167], ["Tl", "4d", 0, 0.5, 0.2251], ["P", "8e", 0.1531, 0.2201, 0.4675], ["O", "8e", 0.0563, 0.8024, 0.4466], ["O", "8e", 0.1177, 0.308, 0.037], ["O", "8e", 0.1982, 0.7697, 0.6547]], "relaxed_in": "r²SCAN", "starting_structure": "a calculated one from the Materials Project"}, "values": {"refractive_index_at_long_wavelengths": 1.84, "electronic_permittivity": 3.38, "refractive_index_at_589_nm": 1.88, "refractive_index_at_589_nm_by_polarisation": {"across c": 1.87, "along c": 1.88}, "birefringence_at_long_wavelengths": 0.012, "birefringence_at_589_nm": 0.011, "abbe_number": 32, "onset_of_direct_absorption_at_1_per_μm_eV": 4.61, "onset_above_band_gap_eV": 0.08, "onset_of_direct_absorption_at_10_per_μm_eV": 5.35, "direct_absorption_at_589_nm_per_μm": 0, "efficiency_of_an_ideal_solar_cell_0.5_μm_thick_by_direct_absorption_percent": 0.0}, "ground_state": {"method": "r²SCAN", "program": "dft", "energy_above_hull_meV_per_atom": 0, "magnetic_order": "none"}, "notes_on_the_results": {"notes": ["Every transition is moved up by 0.67 eV, which makes the least direct gap 4.60 eV, as in HSE06. The band gap in HSE06 is 4.52 eV, and without phonons nothing is absorbed between the two.", "The transition across r²SCAN's least direct gap, at a point near k = (0.1, 0.1, 0.01), is weak: its Kane energy 2|p|²/m is 0.71 eV, as a mean over polarisations (1.1 across c and 0.00 along c). The first transition at that point whose mean Kane energy is 1 eV or more lies 1.07 eV higher.", "Some polarisation reaches 1 per μm at 4.60 eV, and at 4.86 eV all of them do, a spread of 0.26 eV. By axis, it is first reached at 4.60 eV across c and 4.86 eV along c.", "Up to 12 eV, the mean ε₂, smoothed by 0.1 eV, has peaks of 3.3 at 6.4 eV, 4.2 at 7.5 eV and 2.9 at 9.9 eV.", "Spin–orbit coupling, which is left out, narrows the least direct gap by 0.23 eV, and may move the onsets by as much.", "The remaining notes are on the crystal's structure and ground state.", "The ground state's band edges weren't searched for again with spin–orbit coupling, so its gap with that may be too wide."]}, "run_times": {"this_property": ["HSE06 single point with band energies (40 atoms, 8 k-points, bands at 5 k-points): 1.7 min on 16 vCPUs (AMD EPYC).", "r²SCAN single point with independent-particle optics (40 atoms, 36 k-points, 18-point k-mesh for the optics, 276 bands, k·p interpolation between the k-points): 2.0 min on 4 vCPUs (AMD EPYC).", "r²SCAN single point with independent-particle optics (40 atoms, 36 k-points, 1 k-point for the optics, 73 empty bands): 96 s on 4 vCPUs (AMD EPYC).", "Together these used 42 vCPU-minutes."]}}